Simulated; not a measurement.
{"formula": "Cs2TeI6", "space_group": "Fm-3m", "property": "relaxed structure and ground state", "method": {"name": "PBE", "program": "VASP 6.6.1", "in_general": "The crystal is relaxed with density functional theory in VASP, a plane-wave PAW code, using PBE, a GGA functional, with spin. DFT starts from a learned potential's guess (PET-MAD or PET-OMat) where that lies near the starting structure, and from the starting structure too where the guess goes far. A few collinear magnetic orders are tried wherever a moment survives, and the relaxation keeps the starting symmetry unless such an order lowers it. All this is at 0 K, for perfectly ordered crystals, without zero-point energy, spin–orbit coupling, a Hubbard U or long-range dispersion forces. VASP gives the energies, forces and stresses, and our own optimiser moves the atoms and the cell, with the stress corrected for the finite cutoff.", "caveats": ["Spin–orbit coupling, which is left out, may narrow this gap. In our tests on 207 iodides, pooled over methods from PBE and r²SCAN to hybrids and G₀W₀, it took 0.2 eV off the gap in the median, and up to 0.5."]}, "structure": {"cell": {"a": 12.084}, "sites": [["Cs", "8c", 0.25, 0.25, 0.25], ["Te", "4a", 0, 0, 0], ["I", "24e", 0.2461, 0, 0]], "relaxed_in": "PBE", "starting_structure": "a calculated one from the Materials Project", "before_relaxation": {"space_group": "Fm-3m", "cell": {"a": 11.865}, "sites": [["Cs", "8c", 0.25, 0.25, 0.25], ["Te", "4a", 0, 0, 0], ["I", "24e", 0.2493, 0, 0]]}}, "values": {"volume_Å3_per_atom": 49.01, "density_g_per_cm3": 4.35, "formation_energy_eV_per_atom": -0.832, "band_gap_eV": 1.42, "least_direct_gap_eV": 1.72, "magnetic_order": "none"}, "measured": ["Measured at an unlisted temperature: a = 11.700 Å (Manojlovic, Bulletin of the Institute of Nuclear Sciences Boris Kidrich 6, 149, 1956; COD 1534979). The relaxed volume is 10.2% larger. Only the cell is compared, since that entry's coordinates are uncertain."], "notes_on_the_results": {"notes": ["Relaxed Cs₂TeI₆: space group Fm-3m, 9 atoms in the primitive cell, 49.01 Å³ per atom, 4.35 g/cm³", "Neighbours: Cs has 12 I at 4.27 Å [CsI₁₂ cuboctahedron]. Te has 6 I at 2.97 Å [TeI₆ octahedron]. I has 1 Te at 2.97 Å and 4 Cs at 4.27 Å.", "Formation energy: −0.832 eV per atom, from bcc Cs (space group Im-3m), trigonal Te (space group P3_121) and solid I₂ (space group Cmce).", "Magnetism: no moments survive from a start with parallel spins.", "Band gap (PBE): 1.42 eV, indirect, from Γ to L. The least direct gap is 1.72 eV, at L. Spin–orbit coupling, which is left out, may narrow this gap. In our tests on 207 iodides, pooled over methods from PBE and r²SCAN to hybrids and G₀W₀, it took 0.2 eV off the gap in the median, and up to 0.5."]}, "run_times": {"this_calculation": ["VASP, PBE single point (9 atoms, 16 k-points, spin-polarised, light settings): 20 s on 16 vCPUs (AMD EPYC).", "The learned potential PET-OMat, finite-difference Hessian to precondition DFT's relaxation, 2 runs (9 atoms): 10 s each on 4 vCPUs (Intel Xeon).", "VASP, PBE relaxation, 2 runs (9 atoms): 51 s (16 k-points, 4 steps) and 89 s (4×4×4 k-mesh, 3 steps) on 16 vCPUs.", "VASP, PBE single point with band energies (9 atoms, 3×3×3 k-mesh, bands at 35 k-points): 70 s on 16 vCPUs (AMD EPYC).", "Together these used 63 vCPU-minutes."]}}